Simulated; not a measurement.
{"formula": "Ba2Ir2Sn2B", "space_group": "C2/m", "property": "optical response and colour of a metal", "method": {"name": "r²SCAN", "program": "dft", "known_error": "In our tests on 21 metals, its reflectance near 633 nm missed the measured one by 4 percentage points in the median, but by 19 to 28 in copper, TiN and AuAl₂, and in an earlier test by 38 in VN."}, "notes": ["The spectrum is that of independent particles, without local fields or spin–orbit coupling. The free electrons' damping isn't calculated, but taken as 0.1 eV. The transitions between bands are smeared by 0.1 eV, and their lifetimes, which would smooth peaks and dips, are left out.", "A reflectance is a flat surface's at normal incidence, and the colour is that of its mirror reflection in daylight. They and ε are means over polarisations. The film is free-standing and has that mean ε, and the sunlight is AM1.5G. The sphere is far smaller than the wavelength, and a value for a range is a mean over photon energy. The dip is the lowest clear local minimum from 390 to 750 nm, and its place is only rough.", "The lowest plasmon is taken as the first energy at which ε₁ rises through zero with an ε₂ under 2, or under 5 if that zero is sharp. The strongest peak of energy loss can lie far higher. Over 8 eV ε₁ often grazes zero, so the plasmon can be many eV wide, and another zero could have counted. Its energy hasn't been tested against measurement."], "values": {"unscreened_plasma_energy_of_free_electrons_eV": 2.58, "least_unscreened_plasma_energy_over_polarisations_eV": 1.62, "polarisation_of_plasmon_and_onset": "in the direction in which the crystal conducts best", "lowest_plasmon_eV": 11.2, "interband_onset_eV": null, "reflectance_percent": {"450 nm": 41, "550 nm": 39, "633 nm": 37, "650 nm": 37}, "permittivity_at_633_nm": {"ε1": 4.9, "ε2": 9.6}, "dip_in_reflectance": {"wavelength_nm": 630, "reflectance_percent": 37}, "interband_ε2": {"0.5 eV": 14, "0.75 eV": 21, "1 eV": 24, "1.25 eV": 21, "1.5 eV": 15, "2 eV": 9.9, "3 eV": 8.7, "5 eV": 6.2}, "colour_CIELAB": {"L*": 69, "a*": -2, "b*": -2, "C*": 2}, "sunlight_absorbed_by_an_opaque_piece_percent": 55, "daylight_through_a_10_nm_film_percent": 37, "width_of_hyperbolic_range_eV": 0.0, "absorption_of_a_small_sphere_in_water_um2_per_um3": {"400 to 700 nm": 18, "700 to 1350 nm": 7.6}, "mean_interband_ε2_from_800_to_2500_nm": 20}, "structure": {"cell": {"a": 12.438, "b": 4.611, "c": 8.152, "beta": 128.24}, "sites": [["Ba", "4i", 0.4429, 0, 0.6972], ["Ir", "4i", 0.1803, 0, 0.072], ["Sn", "4i", 0.1907, 0, 0.7573], ["B", "2a", 0, 0, 0]], "relaxed_in": "r²SCAN", "starting_structure": "a guess, made by putting other elements into another crystal's structure, and relaxing or resizing it with learned potentials"}, "ground_state": {"method": "r²SCAN", "program": "dft", "energy_above_hull_meV_per_atom": 0, "magnetic_order": "none"}, "notes_on_the_results": {"notes": ["The free electrons' plasma energy is 2.58 eV (3.6 along b, 2.2 perpendicular to the bc plane and 1.6 along c). The plasmon is given for light polarised in the direction in which the crystal conducts best. That polarisation's ε₁ first rises through zero at 0.66 eV, but with an ε₂ of 24 that is too damped to count as a plasmon. The lowest zero that is sharp, or has little loss, is the plasmon at 11.20 eV.", "Up to 8 eV, the mean ε₂ of the transitions between bands has a local peak of 24 at 1.0 eV. For light polarised in the direction in which the crystal conducts best, the ε₂ of the transitions between bands is already over 1 at 0.3 eV, the lowest energy that is looked at, so no onset is given. A clear window, in which it stays under 1 just above the plasmon, is looked for only where the plasmon lies under 5 eV.", "At 633 nm, depending on the polarisation, the reflectance runs from 30 to 40%, a contrast of 10 points.", "The absorption of a small sphere of it in water has no strong, clear peak between 0.5 and 5 eV, but rises to 62 μm² per μm³ by 5 eV. The sphere's plasmon needs ε₁ near −3.5 and a small ε₂.", "From 3.83 eV to 7.13 eV, ε₁ is negative for one polarisation and positive for another, and that is the widest of several such stretches. But to count as hyperbolic it has to be larger in size than ε₂ in both, and no such range is 0.05 eV wide. Within that stretch it comes nearest at 4.80 eV, where ε is −1.2 + 5.3i along b and 1.7 + 7.3i nearly perpendicular to the ab plane."]}, "run_times": {"this_property": ["r²SCAN single point with independent-particle optics (7 atoms, 360 k-points, 115 bands, k·p interpolation between the k-points): 1.7 min on 4 vCPUs (AMD EPYC)."]}}